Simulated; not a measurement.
{"formula": "HgAs2", "space_group": "C2/m", "property": "orbital make-up of the electronic states", "method": {"name": "r²SCAN+rVV10, with Löwdin's projections of the states", "program": "our DFT code", "known_error": "In our tests on 61 crystals, our DFT code and VASP agreed within 0.05 eV on a centre and 1 point on a share nine times in ten, but another choice of orbitals often changes a share by 10 to 60% of itself, and typically moves a centre by 0.1 eV, or by 0.3 for an early metal's d and 0.7 for a metal's p."}, "notes": ["Our DFT code projects the states on free atoms' orbitals, made orthogonal by Löwdin's method, and our own script averages over energy, so counts and shares are approximate.", "A shell's centre is the mean energy of the middle 80% of its filled states, over all its element's atoms, and its marks are the means around their 10% and 90% points. Its count includes its share of the bonds, so a formally empty shell has one too.", "Energies are from the Fermi level, and states are counted down to −17 eV. A shell may have gaps between its marks, so its centre is a mean and needn't be a level. Weight in a distant band can pull a mark far out, and the centre too.", "Densities of states are of both spins, and are converged to about 5%, except beside narrow peaks and in dips. Those at the Fermi level are averaged over about 0.1 eV, so beside a steep edge they take in its tail.", "The rest of the states lies in shells that aren't named, such as most elements' outer s, or in no orbital, as between the atoms. Most metals' empty p shells aren't projected on, so their neighbours' counts and shares take in part of that weight.", "These states are calculated without spin–orbit coupling, which would split Hg 5d."], "values": {"filled_shells": {"Hg 5d": {"electrons_per_atom": 9.9, "centre_eV": -7.33, "lower_mark_eV": -8.1, "upper_mark_eV": -6.7}, "As 4s": {"electrons_per_atom": 1.8, "centre_eV": -10.85, "lower_mark_eV": -14.0, "upper_mark_eV": -4.4}, "As 4p": {"electrons_per_atom": 3.4, "centre_eV": -3.66, "lower_mark_eV": -9.1, "upper_mark_eV": -1.1}}, "states_at_the_fermi_level_per_eV_per_atom": 0.11, "mean_states_per_eV_per_atom_in_ranges_from_the_fermi_level": {"−1.5 to 0 eV": 0.3, "−0.3 to 0 eV": 0.15, "0 to 0.3 eV": 0.079, "0 to 1.5 eV": 0.28}, "shares_at_the_fermi_level_percent": {"As 4p": 57, "As 4s": 10, "Hg 5d": 2, "the rest": 31}, "states_at_the_fermi_level_per_eV_per_atom_of_its_element": {"Hg 5d": 0.005, "As 4s": 0.016, "As 4p": 0.091}}, "structure": {"cell": {"a": 8.097, "b": 3.63, "c": 10.056, "beta": 102.35}, "sites": [["Hg", "4i", 0.1453, 0, 0.0956], ["As", "4i", 0.1367, 0, 0.5847], ["As", "4i", 0.435, 0, 0.2709]], "relaxed_in": "r²SCAN+rVV10", "starting_structure": "a calculated one from the Alexandria database"}, "ground_state": {"method": "r²SCAN+rVV10", "program": "our DFT code", "energy_above_hull_meV_per_atom": 18, "magnetic_order": "none"}, "notes_on_the_results": {"notes": ["Within 1.5 eV of the Fermi level the density of states, per eV and atom and averaged over about 0.1 eV, is highest (0.53) at +1.40 eV. Within 1.5 eV of the Fermi level it is lowest (0.076) at +0.20 eV."]}, "run_times": {"this_property": ["Our DFT code, r²SCAN+rVV10 single point with density of states (6 atoms, 484 k-points, 2,800-point k-mesh for the density of states): 28 s on 16 vCPUs (AMD EPYC)."]}}